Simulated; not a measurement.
{"material": "amorphous SiO₂/largely crystalline HfO₂ with an oxide layer of 50% Dy and 50% Ge", "family": "dipole layers between amorphous silica and largely crystalline hafnia", "design": {"dopant": "Ge", "codopant": "Dy", "share": 50}, "added_cations_1e14_per_cm2": {"Dy": 3.63, "Ge": 3.63}, "method": "Learned potentials made this structure. NEP89 quenched the two films, and PET-MAD relaxed them, and then, with every mass set to 25 u, melted the middle of the stack at 5000 K, held it at 3200 K for 4.5 ps, cooled it to 1400 K in 9 ps and then to 100 K, and relaxed it. r²SCAN in our DFT code at 500 eV (PAW, Γ point, dipole correction) then relaxed it for up to 12 steps, towards 0.12 eV/Å. Atoms tagged 0 stayed where the potentials put them, and those tagged 2 moved as one body. The undoped stacks' and crystalline oxides' values were calculated beforehand in our DFT code, with the same PAW files. A threshold shift is the vacuum step of a blank, which is the same stack with a layer of HfO₂, less this stack's. The learned potential is poor for open 4f shells, so it melted Y in place of Dy, and only the DFT relaxation tells the two apart. There Dy is trivalent, with its 4f electrons held in the core, so their levels are left out of the gap.", "check_against_measurements": "This method missed its check: for six elements, differences between mean shifts were 0.32 V off, where 0.25 was allowed and predicting no change gives 0.44. That supports a large change's direction, and not its size. The other quantities are unchecked. Measured with Dy alone, in other stacks: about −0.25 V from a 1 nm cap, of which an unknown share reached the interface (Van Elshocht et al., Journal of Vacuum Science and Technology B 27, 209, 2009). No measured shift was compared for Ge.", "limits": "There is no silicon channel, gate metal or fixed charge, and the layer was put at the interface by hand. The potentials have no explicit long-range electrostatics. PET-MAD's energies favour large dipoles more than r²SCAN's do, so it probably exaggerates differences between layers. The slab's free faces can set its gap. The melt's height is fixed by an assumed volume for each oxide, which the added thickness mostly repeats.", "note": "This is one small glass. Its step scatters from glass to glass by 0.6 to 1.2 V, depending on the layer, so only the mean of many is a prediction. A state's shares are as our DFT code divides it among the atoms, and another division would give other shares.", "caution": "Some of these results are doubtful; see the notes after them.", "zero_of_the_shifts": "The blank only adds HfO₂ to HfO₂, which should shift nothing, yet its vacuum step lies 0.26 ± 0.05 V from that of the stack with no layer, for an unknown cause. So the zero of these shifts is unsure by about that much, and those from the blank were mostly more negative than the measured ones. This layer's mean shift is negative from the blank and positive from the stack with no layer, so the calculation doesn't show which way it moves a threshold.", "threshold_shift_of_all_cells_V": {"mean": -0.188, "standard_error": 0.068, "cells": 127, "mean_from_the_stack_with_no_layer": 0.074}, "r2SCAN": {"vacuum_step_hafnia_less_silica_eV": -1.56, "slab_gap_eV": 4.162, "highest_filled_state_shares": {"O": 0.95, "Si": 0.02, "Hf": 0.03, "Ge": 0.0, "Dy": 0.01}, "lowest_empty_state_shares": {"O": 0.4, "Si": 0.0, "Hf": 0.6, "Ge": 0.0, "Dy": 0.0}, "threshold_shift_V": 0.194, "largest_force_left_eV_per_angstrom": 0.092, "dopants": {"Dy": {"effective_coordination_number": 4.99, "oxygen_bond_angstrom": 2.247, "share_of_its_oxygens_on_Si": 0.33, "share_of_its_oxygens_on_Hf": 0.67}, "Ge": {"effective_coordination_number": 3.95, "oxygen_bond_angstrom": 1.748, "share_of_its_oxygens_on_Si": 0.47, "share_of_its_oxygens_on_Hf": 0.4}}, "Si_O_Si_bridges": 40, "oxygens_on_one_Si": 16, "O_O_bonds": 0}, "structure_from_the_learned_potentials": {"cell_angstrom": [10.5, 10.5, 29.0], "elements": "O O O O O Si Si O Si Si Si Si O O O O O O Si O O O Si O Si Si O Si Si O O O O O O Si O O O O Si O O O O Si Si Si O O O Si Si Si O O O O O O O Si O O O Si O O Si Si O O Hf O O O Hf Hf O O O O Hf O O Hf O O Hf O Hf O O O Hf O O O O O Hf Hf O O O O O O O Hf O O O O O O O Hf Hf Hf Hf O O O O O Hf O O Hf Hf O O Hf Hf O O Hf Hf O Hf Hf O O Ge Dy O Dy Dy O Dy Ge Ge O O O O Ge O O O O O O O O", "tags": "0001110111010010110000111011001110100011000101001010110000100111100011111221121121211121112222111222211222222112111211222111222222121121121112211111111111111111111111", "positions_angstrom": [[0.65, 7.372, 8.565], [7.923, 1.244, 8.794], [8.606, 9.774, 5.781], [3.344, 3.026, 13.324], [0.308, 9.496, 10.377], [7.6, 7.027, 9.935], [7.054, 9.508, 6.223], [6.415, 7.969, 10.475], [8.146, 2.822, 9.188], [6.287, 4.699, 10.662], [3.577, 5.791, 7.156], [3.014, 8.516, 11.529], [9.646, 9.429, 8.088], [1.666, 3.479, 5.229], [9.048, 7.705, 10.115], [0.365, 2.667, 7.327], [0.255, 1.057, 15.47], [3.217, 7.451, 10.274], [6.63, 6.561, 6.959], [2.725, 1.775, 6.85], [2.504, 6.864, 6.556], [7.392, 6.573, 8.403], [10.437, 2.77, 11.544], [0.979, 1.604, 11.087], [9.817, 0.93, 14.119], [6.426, 0.661, 8.531], [5.734, 0.623, 10.002], [6.108, 0.753, 11.585], [10.016, 9.482, 6.52], [9.395, 3.806, 5.456], [9.353, 2.916, 10.295], [7.582, 5.655, 10.821], [6.763, 7.46, 13.081], [0.58, 0.2, 6.337], [10.142, 10.232, 13.146], [1.262, 1.297, 7.34], [8.175, 3.65, 7.769], [7.003, 2.709, 5.53], [6.756, 3.388, 9.868], [5.104, 5.484, 9.895], [0.353, 3.848, 6.18], [1.536, 0.612, 8.768], [5.041, 6.431, 7.247], [4.482, 8.547, 12.229], [3.737, 4.37, 6.41], [6.822, 5.9, 17.209], [5.783, 1.675, 5.839], [3.136, 2.977, 5.845], [8.288, 1.335, 14.642], [4.432, 2.27, 5.112], [8.155, 4.065, 13.662], [7.929, 3.869, 6.182], [3.524, 5.896, 10.024], [1.389, 0.218, 10.33], [6.676, 9.743, 7.796], [6.801, 7.912, 6.054], [5.627, 1.62, 7.473], [6.175, 0.134, 5.397], [5.473, 6.142, 18.063], [0.434, 5.36, 6.797], [0.163, 8.031, 6.104], [10.191, 8.488, 9.282], [6.741, 9.891, 12.14], [5.808, 2.633, 14.313], [2.728, 10.021, 10.911], [0.928, 6.899, 7.01], [2.892, 5.455, 8.587], [7.207, 5.324, 6.072], [6.084, 8.417, 12.024], [4.443, 1.9, 13.789], [3.007, 5.032, 11.322], [5.681, 4.429, 12.174], [7.726, 9.138, 16.725], [1.417, 0.052, 21.875], [10.162, 8.157, 23.886], [3.576, 6.776, 16.333], [10.204, 4.524, 14.003], [3.165, 1.468, 22.359], [10.032, 2.303, 13.142], [7.113, 7.238, 16.285], [6.666, 0.099, 23.83], [4.34, 8.916, 18.994], [10.163, 6.717, 22.362], [6.915, 6.613, 20.31], [6.607, 1.029, 20.217], [8.66, 7.679, 19.495], [4.913, 7.832, 22.072], [7.397, 9.22, 18.843], [3.013, 7.932, 17.832], [1.418, 6.32, 17.881], [4.914, 9.305, 23.46], [8.425, 5.303, 21.876], [3.164, 0.099, 23.832], [8.411, 7.829, 22.074], [8.459, 0.457, 19.608], [9.121, 0.272, 17.648], [6.728, 4.717, 16.167], [6.66, 8.158, 23.888], [4.914, 2.583, 22.068], [6.665, 5.348, 23.831], [4.914, 4.054, 23.459], [1.498, 5.326, 19.658], [0.871, 8.081, 15.74], [10.167, 5.348, 23.836], [3.164, 5.35, 23.833], [3.165, 8.159, 23.886], [8.425, 0.052, 21.876], [1.416, 5.302, 21.876], [10.166, 0.097, 23.833], [0.32, 9.843, 16.706], [0.846, 3.713, 18.737], [8.414, 2.58, 22.073], [3.134, 6.658, 20.121], [3.1, 9.509, 16.548], [4.524, 1.094, 17.84], [1.413, 7.83, 22.075], [8.538, 2.711, 18.997], [10.473, 6.411, 16.463], [3.162, 6.719, 22.361], [6.662, 6.719, 22.362], [1.414, 9.304, 23.461], [3.089, 3.878, 16.386], [1.368, 8.989, 18.421], [3.062, 1.002, 20.14], [4.919, 0.056, 21.875], [10.166, 2.907, 23.883], [8.414, 9.303, 23.461], [6.662, 2.909, 23.885], [1.417, 2.58, 22.072], [1.416, 4.053, 23.46], [1.145, 10.46, 19.767], [3.166, 2.908, 23.885], [6.247, 3.968, 19.909], [4.846, 0.144, 19.659], [6.663, 1.47, 22.36], [10.108, 6.316, 20.198], [1.86, 8.046, 12.519], [8.418, 4.054, 23.46], [4.898, 5.445, 19.787], [9.793, 9.298, 20.002], [8.066, 4.428, 19.874], [10.166, 1.467, 22.359], [4.915, 5.304, 21.874], [8.144, 5.678, 18.242], [7.416, 2.472, 13.643], [2.837, 2.654, 18.101], [0.34, 4.252, 12.062], [0.066, 8.232, 13.635], [6.796, 5.742, 14.274], [1.19, 1.025, 17.971], [10.007, 2.535, 17.392], [3.05, 5.359, 15.511], [4.437, 0.088, 16.346], [9.198, 9.368, 15.452], [3.838, 1.041, 14.998], [3.333, 4.203, 19.519], [6.052, 10.014, 16.146], [3.956, 4.515, 12.672], [9.462, 6.346, 14.38], [10.23, 1.29, 20.289], [1.419, 5.545, 14.807], [4.763, 1.084, 12.43], [4.229, 5.49, 14.105], [9.428, 7.857, 17.593], [7.226, 1.879, 11.997], [10.032, 4.32, 16.073]]}, "structure_after_r2SCAN": {"cell_angstrom": [10.5, 10.5, 29.0], "elements": "O O O O O Si Si O Si Si Si Si O O O O O O Si O O O Si O Si Si O Si Si O O O O O O Si O O O O Si O O O O Si Si Si O O O Si Si Si O O O O O O O Si O O O Si O O Si Si O O Hf O O O Hf Hf O O O O Hf O O Hf O O Hf O Hf O O O Hf O O O O O Hf Hf O O O O O O O Hf O O O O O O O Hf Hf Hf Hf O O O O O Hf O O Hf Hf O O Hf Hf O O Hf Hf O Hf Hf O O Ge Dy O Dy Dy O Dy Ge Ge O O O O Ge O O O O O O O O", "tags": "0001110111010010110000111011001110100011000101001010110000100111100011111221121121211121112222111222211222222112111211222111222222121121121112211111111111111111111111", "positions_angstrom": [[0.65, 7.372, 8.565], [7.923, 1.244, 8.794], [8.606, 9.774, 5.781], [3.209, 2.887, 13.186], [0.312, 9.455, 10.363], [7.567, 7.012, 9.943], [7.054, 9.508, 6.223], [6.37, 7.936, 10.48], [8.132, 2.815, 9.165], [6.256, 4.665, 10.642], [3.577, 5.791, 7.156], [2.964, 8.458, 11.55], [9.646, 9.429, 8.088], [1.666, 3.479, 5.229], [9.02, 7.697, 10.123], [0.365, 2.667, 7.327], [0.107, 0.845, 15.291], [3.185, 7.41, 10.294], [6.63, 6.561, 6.959], [2.725, 1.775, 6.85], [2.504, 6.864, 6.556], [7.392, 6.573, 8.403], [10.426, 2.686, 11.464], [0.995, 1.539, 11.077], [9.676, 0.818, 13.94], [6.426, 0.661, 8.531], [5.682, 0.566, 9.955], [6.019, 0.68, 11.535], [10.016, 9.482, 6.52], [9.395, 3.806, 5.456], [9.357, 2.862, 10.232], [7.544, 5.633, 10.829], [6.761, 7.441, 13.075], [0.58, 0.2, 6.337], [9.917, 10.119, 12.953], [1.262, 1.297, 7.34], [8.175, 3.65, 7.769], [7.003, 2.709, 5.53], [6.743, 3.375, 9.838], [5.086, 5.477, 9.895], [0.353, 3.848, 6.18], [1.536, 0.612, 8.768], [5.041, 6.431, 7.247], [4.428, 8.461, 12.266], [3.737, 4.37, 6.41], [6.525, 5.613, 16.987], [5.783, 1.675, 5.839], [3.136, 2.977, 5.845], [8.195, 1.279, 14.553], [4.432, 2.27, 5.112], [8.008, 3.942, 13.508], [7.929, 3.869, 6.182], [3.506, 5.869, 10.018], [1.4, 0.164, 10.313], [6.676, 9.743, 7.796], [6.801, 7.912, 6.054], [5.627, 1.62, 7.473], [6.175, 0.134, 5.397], [5.164, 5.797, 17.828], [0.434, 5.36, 6.797], [0.163, 8.031, 6.104], [10.169, 8.467, 9.275], [6.665, 9.85, 12.138], [5.636, 2.442, 14.248], [2.723, 9.957, 10.902], [0.928, 6.899, 7.01], [2.892, 5.455, 8.587], [7.207, 5.324, 6.072], [6.028, 8.369, 12.033], [4.274, 1.745, 13.682], [2.939, 4.938, 11.234], [5.609, 4.339, 12.127], [7.49, 8.873, 16.463], [1.068, -0.309, 21.64], [9.813, 7.796, 23.65], [3.34, 6.579, 16.163], [10.066, 4.378, 13.843], [2.816, 1.108, 22.124], [9.963, 2.212, 13.033], [6.813, 6.975, 16.094], [6.317, -0.262, 23.595], [4.055, 8.612, 18.811], [9.814, 6.356, 22.127], [6.568, 6.287, 20.078], [6.286, 0.7, 19.99], [8.329, 7.373, 19.252], [4.564, 7.471, 21.837], [7.099, 8.918, 18.569], [2.709, 7.685, 17.639], [1.16, 6.068, 17.69], [4.565, 8.944, 23.225], [8.076, 4.942, 21.641], [2.815, -0.262, 23.596], [8.062, 7.468, 21.839], [8.136, 0.148, 19.356], [8.843, -0.017, 17.409], [6.491, 4.459, 15.916], [6.311, 7.797, 23.653], [4.565, 2.222, 21.833], [6.316, 4.987, 23.596], [4.565, 3.694, 23.224], [1.179, 5.02, 19.419], [0.66, 7.876, 15.546], [9.818, 4.987, 23.6], [2.815, 4.989, 23.598], [2.816, 7.798, 23.651], [8.076, -0.309, 21.641], [1.067, 4.941, 21.641], [9.817, -0.264, 23.598], [0.09, 9.628, 16.488], [0.535, 3.431, 18.463], [8.065, 2.219, 21.838], [2.814, 6.332, 19.909], [2.844, 9.278, 16.363], [4.25, 0.816, 17.641], [1.064, 7.469, 21.84], [8.212, 2.404, 18.749], [10.241, 6.205, 16.249], [2.814, 6.358, 22.126], [6.313, 6.358, 22.127], [1.065, 8.944, 23.226], [2.931, 3.649, 16.192], [1.056, 8.736, 18.201], [2.724, 0.693, 19.922], [4.57, -0.305, 21.64], [9.817, 2.547, 23.648], [8.066, 8.942, 23.226], [6.313, 2.548, 23.649], [1.068, 2.219, 21.836], [1.068, 3.693, 23.225], [0.827, 10.191, 19.544], [2.817, 2.547, 23.65], [5.923, 3.642, 19.68], [4.521, -0.15, 19.445], [6.314, 1.109, 22.125], [9.762, 5.98, 19.96], [1.769, 8.003, 12.494], [8.068, 3.693, 23.225], [4.574, 5.117, 19.55], [9.464, 8.987, 19.761], [7.738, 4.113, 19.637], [9.816, 1.106, 22.124], [4.566, 4.944, 21.639], [7.82, 5.389, 18.034], [7.245, 2.375, 13.578], [2.54, 2.366, 17.835], [0.323, 4.166, 11.954], [-0.144, 8.101, 13.438], [6.635, 5.596, 14.086], [0.88, 0.771, 17.766], [9.688, 2.28, 17.145], [2.88, 5.144, 15.352], [4.195, -0.168, 16.134], [8.987, 9.136, 15.216], [3.609, 0.853, 14.832], [2.998, 3.884, 19.28], [5.809, 9.769, 15.899], [3.859, 4.368, 12.568], [9.304, 6.192, 14.222], [9.89, 0.984, 20.056], [1.262, 5.32, 14.642], [4.639, 0.973, 12.316], [4.098, 5.336, 13.997], [9.123, 7.553, 17.358], [7.116, 1.817, 11.924], [9.829, 4.112, 15.877]]}, "notes_on_the_results": {"known_limit": "Where our DFT code holds a lanthanide's 4f shell in the core, it uses pslibrary's PAW files with an added f projector. That projector was set by agreement with VASP, so a repeat in VASP isn't wholly independent. "}, "run_times": ["melt and quench of 2 cells with the learned potential PET-MAD, 64 runs (166 atoms): 1,964 to 5,375 s each on 4 vCPUs (AMD EPYC, Intel Xeon).", "r²SCAN relaxation in our DFT code, 128 runs (166 atoms): 105 to 1,311 s each on 16 vCPUs (AMD EPYC, Intel Xeon).", "HSE06 single point in our DFT code, 4 runs (166 atoms): 472 to 553 s each on 16 vCPUs (AMD EPYC)."]}